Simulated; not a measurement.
{"formula": "Na2CoAgH6", "space_group": "P-3m1", "property": "spin–orbit splittings at the band edges", "method": {"name": "r²SCAN with spin–orbit coupling", "program": "dft", "known_error": "In our tests on 11 semiconductors with no atom heavier than tellurium, r²SCAN's split-off energies were typically 5% under the measured ones (in Carrier and Wei, arXiv:cond-mat/0403409), while its gaps are usually too narrow, and its spin splittings have had only one test against measurement (Sakano et al., arXiv:1205.3005)."}, "notes": ["The bands, and so the gap, were made self-consistent with spin–orbit coupling, with no atom moved.", "The crystal has an inversion, which with time reversal keeps every level twofold, so no band's spins are split.", "The remaining notes are on the crystal's structure and ground state.", "The gap in r²SCAN is typically 20 to 30% too narrow, by our tests.", "r²SCAN puts the magnetic metals Cr, Fe and Co too low in energy beside many of their compounds, so this crystal's energy above the hull may be too high."], "structure": {"cell": {"a": 5.038, "c": 5.09}, "sites": [["Na", "2d", "1/3", "2/3", 0.1636], ["Co", "1a", 0, 0, 0], ["Ag", "1b", 0, 0, 0.5], ["H", "6i", 0.1463, 0.8537, 0.8293]], "relaxed_in": "r²SCAN", "starting_structure": "a calculated one from the Alexandria database"}, "values": {"r²SCAN_gap_without_the_coupling_eV": 1.93, "r²SCAN_gap_with_the_coupling_eV": 1.93, "valence_top_at": "A", "conduction_bottom_at": "L", "valence_spin_splitting_meV": 0, "valence_spin_splitting_coefficient_α_eV_Å": 0, "conduction_spin_splitting_meV": 0, "conduction_spin_splitting_coefficient_α_eV_Å": 0}, "ground_state": {"method": "r²SCAN", "program": "dft", "energy_above_hull_meV_per_atom": 32, "magnetic_order": "none"}, "notes_on_the_results": {"notes": ["Without the coupling, the valence edge at M has three levels within 292 meV. With it, the second pair of levels there lies 63 meV lower than the first, and the third 298 meV lower. The closest fit to one threefold level has a split-off energy of 34 meV. That doesn't count as a value, since unrelated levels can fit so small an energy by chance.", "Without the coupling, the conduction edge isn't a threefold level that lies clear of the other bands, so it gets no split-off energy."]}, "run_times": {"this_property": ["r²SCAN+SOC single point with band energies (10 atoms, 5×5×5 k-mesh, with a search for the band edges over many further k-points): 6 s on 16 vCPUs (Intel Xeon)."]}}